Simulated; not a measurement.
{"formula": "YAgAu2Zn2", "space_group": "P-3m1", "property": "Mössbauer parameters", "of": {"nucleus": "197Au"}, "method": {"name": "r²SCAN", "program": "dft", "known_error": "Those of linear gold(I) were 11 to 38% too small, and those of square-planar gold(III) up to 1.9 mm/s off, most of all where the measured one is near zero."}, "notes": ["Spin–orbit coupling is left out, which can move the gradients at and beside Au. In our tests it moved some heavy elements' by next to nothing, and Bi's in Bi₂Se₃ by over half.", "The line was fitted to shifts from −1.47 to +2.45 mm/s, so one outside that range may be further off."], "values": {"sites": {"Au": {"isomer_shift_mm_per_s": null, "quadrupole_splitting_mm_per_s": 1.98, "Vzz_1e21_V_per_m2": 18.7, "asymmetry": 0, "Vzz_axis": "along c (towards a neighbouring Zn)"}}}, "structure": {"cell": {"a": 4.468, "c": 6.442}, "sites": [["Y", "1a", 0, 0, 0], ["Ag", "1b", 0, 0, 0.5], ["Au", "2d", "1/3", "2/3", 0.2611], ["Zn", "2d", "1/3", "2/3", 0.6895]], "relaxed_in": "r²SCAN", "starting_structure": "a calculated one from the Alexandria database"}, "ground_state": {"method": "r²SCAN", "program": "dft", "energy_above_hull_meV_per_atom": 1, "magnetic_order": "none"}, "notes_on_the_results": {"notes": ["The parameters are for atoms at rest. Velocities are for the γ ray of 77.3 keV. The splitting has the sign of eQVzz, for the ground level's tabulated quadrupole moment Q of +547 mb (Stone, IAEA, INDC(NDS)-0833, 2021).", "At Au the isomer shift comes out as +5.30 mm/s.", "By Löwdin's projections in the DFT code, Au's d orbitals hold 9.71 electrons, and dxy + dx²−y² − (dxz + dyz)/2 − dz² is −0.02, with z along the axis of Vzz. These counts move charge from anions to cations, so they compare only between sites with like neighbours, and to about 0.03 electron. A positive imbalance makes Vzz more positive, but uneven p orbitals, which aren't counted, often outweigh it.", "The isomer shift is against a source in Pt, from the density at the nucleus by a straight line that is fitted to the measured shifts of 12 sites. It misses those by nearly a fifth of their range, so the shift isn't given as a value."]}, "run_times": {"this_property": ["r²SCAN single point with electric field gradients (6 atoms, 3,888 k-points): 56 s on 4 vCPUs (Intel Xeon).", "r²SCAN single point with electric field gradients on a coarser k-mesh as a check (6 atoms, 1,960 k-points): 19 s on 4 vCPUs (Intel Xeon).", "r²SCAN single point (6 atoms, 972 k-points): 23 s on 4 vCPUs (AMD EPYC).", "Together these used 6.5 vCPU-minutes."]}}